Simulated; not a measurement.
{"property": "segregation of a dopant, solute or vacancy to a planar fault", "host": "Cu", "host_structure": "fcc", "fault": "extrinsic stacking fault on (1 1 1)", "guest": "Te on a site of Cu", "series": ["Guests on sites of Cu at the extrinsic stacking fault on (1 1 1) in fcc Cu"], "definition": "A segregation energy is that of the cell with the guest at a site, less that with it at the reference, 12.4 Å from the fault's middle. A negative one means that the fault binds the guest.", "method": "r²SCAN, with plane waves and PAW, in a fixed periodic cell of 156 sites, in which the faults lie 27 Å apart and the guest 8.8 Å from its images. The learned potential PET-MAD, which knows no charge, relaxed 15 starts, with the guest or its neighbours pushed off each site. r²SCAN relaxed every atom, from each ideal site, keeping each start's symmetry. The plane waves faded out smoothly about a cutoff of 450 eV, with Gaussian smearing of 0.2 eV, and energies are taken to zero width. It was relaxed on 4×4×1 k-points, and its energy is on 7×7×2. The DFT code's search for lower electronic states ran on each final structure, on the coarser mesh, and included magnetic ones. PBEsol and RPBE repeated the main sites as single points on r²SCAN's structures, at 360 and 360 eV. The structures were scaled by 0.997 for PBEsol and 1.027 for RPBE, which brings the pure host to that functional's own volume. There is no spin–orbit coupling, and no vibration or temperature. Neighbours are listed out to 3.08 Å, or to 1.22 times the nearest one's distance if that is more.", "known_errors": "No segregation energy has been checked directly. The changes that they imply in an intrinsic fault's energy missed their check against four measured alloys of Cu and Ag, with 5 to 10% of solute: all fell, as measured, but the median error was 75% (8 mJ/m²), and the three of Cu fell too far. Wider or longer cells, or denser k-meshes, moved the energies of ten substitutional solutes in nonmagnetic elemental metals by 0.005 eV (5%) on average, and at most by 0.02. Larger cells weren't tried in compounds. A search with three times the starts and no symmetry changed one of 13 cases drawn at random, none of them an interstitial, by over 0.01 eV. That was Ni in TiN, by 0.06, which can leave its site in several directions. A metal's expansion is an estimate, corrected by the finer mesh's stress and a guessed stiffness, and can differ by 0.05 Å from its relaxed structure's.", "segregation_energy_on_the_site_nearest_the_fault's_middle_eV": {"r2SCAN": -0.171, "PBEsol": -0.178, "RPBE": -0.13}, "agreement": "The methods agree on the sign. They span 0.048, or 30% of their mean size.", "sites": [{"height_ang": 0.0, "segregation_energy_eV": {"r2SCAN": -0.171, "PBEsol": -0.178, "RPBE": -0.13}, "r2SCAN": {"without_the_guest": {"stacking": "cubic", "neighbours_ang": "12 Cu at 2.529", "bader_charge_e": 0.0}, "neighbours_ang": "6 Cu at 2.619, 6 Cu at 2.648", "move_off_the_site_ang": 0.0, "bader_charge_e": -0.15, "segregation_on_the_coarser_mesh_eV": -0.149}}, {"height_ang": -2.07, "segregation_energy_eV": {"r2SCAN": -0.102, "PBEsol": -0.103, "RPBE": -0.079}, "r2SCAN": {"without_the_guest": {"stacking": "hexagonal", "neighbours_ang": "12 Cu at 2.530", "bader_charge_e": 0.0}, "neighbours_ang": "6 Cu at 2.620, 6 Cu at 2.650", "move_off_the_site_ang": 0.0, "bader_charge_e": -0.15, "segregation_on_the_coarser_mesh_eV": -0.078}}, {"height_ang": -4.14, "segregation_energy_eV": {"r2SCAN": -0.093}, "r2SCAN": {"without_the_guest": {"stacking": "cubic", "neighbours_ang": "9 Cu at 2.528, 3 Cu at 2.532", "bader_charge_e": 0.0}, "neighbours_ang": "6 Cu at 2.620, 3 Cu at 2.647, 3 Cu at 2.652", "move_off_the_site_ang": 0.0, "bader_charge_e": -0.15, "segregation_on_the_coarser_mesh_eV": -0.076}}, {"height_ang": -10.33, "segregation_energy_eV": {"r2SCAN": 0.0}, "r2SCAN": {"without_the_guest": {"stacking": "cubic", "neighbours_ang": "12 Cu at 2.528", "bader_charge_e": 0.0}, "neighbours_ang": "6 Cu at 2.620, 6 Cu at 2.650", "move_off_the_site_ang": 0.0, "bader_charge_e": -0.15, "segregation_on_the_coarser_mesh_eV": 0.002}}, {"height_ang": -12.39, "role": "the reference", "stands_at_eV": 0.0, "r2SCAN": {"without_the_guest": {"stacking": "cubic", "neighbours_ang": "12 Cu at 2.528", "bader_charge_e": 0.0}, "neighbours_ang": "6 Cu at 2.620, 6 Cu at 2.650", "move_off_the_site_ang": 0.0, "bader_charge_e": -0.15}}], "change_in_the_fault's_energy_for_each_percent_of_those_sites_mJ_per_m2": {"about": "It's an estimate for dilute guests spread at random, with no segregation. One part sums the energies on the 5 atomic planes of Cu nearest the fault, and is uncertain by about 0.7, from the reference alone. The other is from the fault's own stress, as each per cent changes the lattice by +0.393%, taken as alike along all axes.", "r2SCAN": -15.0, "its_parts": {"from_the_sites": -16.3, "from_the_lattice": 1.2}}, "relaxation_volume_at_the_reference_from_the_cell's_pressure_r2SCAN_ang3": 13.5, "clean_fault_r2SCAN": {"energy_mJ_per_m2": 52.7, "expansion_along_the_normal_ang": 0.01, "volume_for_each_site_ang3": 11.43}, "perfect_crystal_r2SCAN": {"space_group": "Fm-3m (225)", "unstrained_cell_to_which_the_indices_refer": {"a_ang": 3.576, "b_ang": 3.576, "c_ang": 3.576, "alpha": 90.0, "beta": 90.0, "gamma": 90.0}, "bulk_modulus_at_fixed_shape_and_sites_GPa": 162}, "structures_r2SCAN": {"about": "The atoms are those nearest the guest, in Å from it, with z along the fault's normal.", "cell_ang": [[7.585, -4.379, 0.0], [0.0, 8.759, 0.0], [0.0, 0.0, 26.848]], "at_a_height_of_0.0_ang": ["Te 0.000 0.000 0.000", "Cu 1.309 2.268 0.000", "Cu 2.619 0.000 0.000", "Cu -1.309 -2.268 0.000", "Cu 1.309 -2.268 0.000", "Cu -2.619 0.000 0.000", "Cu -1.309 2.268 0.000", "Cu -1.311 -0.757 -2.173", "Cu 0.000 1.513 -2.173", "Cu -1.311 0.757 2.173", "Cu 1.311 -0.757 -2.173", "Cu 0.000 -1.513 2.173", "Cu 1.311 0.757 2.173", "Cu -2.540 -1.466 2.106", "Cu 2.540 1.466 -2.106", "Cu 2.540 -1.466 2.106", "Cu 0.000 -2.933 -2.106", "Cu 0.000 2.933 2.106", "Cu -2.540 1.466 -2.106", "Cu 0.000 0.000 -4.184", "Cu 0.000 0.000 4.184", "Cu 3.793 2.190 0.000", "Cu 0.000 4.379 0.000", "Cu 3.793 -2.190 0.000", "Cu -1.267 3.661 -2.093", "Cu -2.537 2.928 2.093", "Cu 2.537 -2.928 -2.093", "Cu 1.267 -3.661 2.093"], "at_the_reference": ["Te 0.000 0.000 0.000", "Cu 1.310 2.269 0.000", "Cu 2.620 0.000 0.000", "Cu -1.310 -2.269 0.000", "Cu 1.310 -2.269 0.000", "Cu -2.620 0.000 0.000", "Cu -1.310 2.269 0.000", "Cu 1.312 0.758 -2.174", "Cu -1.312 -0.758 2.175", "Cu 1.312 -0.758 2.175", "Cu 0.000 -1.515 -2.174", "Cu 0.000 1.515 2.175", "Cu -1.312 0.758 -2.174", "Cu 2.538 1.465 2.102", "Cu 0.000 -2.931 2.102", "Cu -2.538 1.465 2.102", "Cu -2.538 -1.465 -2.102", "Cu 2.538 -1.465 -2.102", "Cu 0.000 2.931 -2.102", "Cu 3.793 2.190 0.000", "Cu 0.000 -4.379 0.000", "Cu -3.793 2.190 0.000", "Cu 2.540 -2.927 2.091", "Cu 1.265 -3.663 -2.091", "Cu -1.265 3.663 2.091", "Cu -2.540 2.927 -2.091", "Cu 1.267 0.731 4.184", "Cu 0.000 -1.462 4.184", "Cu -1.267 0.731 4.184", "Cu -1.267 -0.731 -4.185"]}, "run_times": ["r²SCAN relaxation of the perfect crystal, in the DFT code (1 atoms): 12 s on 8 vCPUs (AMD EPYC).", "r²SCAN relaxation of a fault, with single points of it and of the perfect crystal, in the DFT code (13 atoms): 270 s on 16 vCPUs (AMD EPYC).", "a search of a guest's sites and forms on the learned potential PET-MAD (156 atoms): 57 s on 16 vCPUs (Intel Xeon).", "r²SCAN runs of the wide cell without a guest, in the DFT code, 2 runs (156 atoms): 166 to 492 s each on 16 vCPUs (AMD EPYC 9755, Intel Xeon).", "r²SCAN relaxation and single point of a guest at one site, in the DFT code, 5 runs (156 atoms): 949 to 4,040 s each on 16 vCPUs (AMD EPYC 9755, AMD EPYC 9R45, Intel Xeon).", "PBEsol search for the perfect crystal's volume, in the DFT code (1 atoms): 4 s on 8 vCPUs (AMD EPYC).", "PBEsol single points on r²SCAN's structures, in the DFT code, 3 runs (156 atoms): 747 to 1,097 s each on 16 vCPUs (AMD EPYC 9755, Intel Xeon).", "RPBE search for the perfect crystal's volume, in the DFT code (1 atoms): 6 s on 8 vCPUs (AMD EPYC).", "RPBE single points on r²SCAN's structures, in the DFT code, 3 runs (156 atoms): 386 to 1,345 s each on 16 vCPUs (AMD EPYC, AMD EPYC 9755, Intel Xeon)."]}